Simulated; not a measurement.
{"formula": "Ba3SrZn2W2O12", "space_group": "R3m", "property": "dielectric response", "method": {"name": "r²SCAN perturbation theory, at 0 K", "program": "dft", "known_error": "In our tests against measurements, in r²SCAN, electronic permittivities under 5, in transition metals' compounds, were typically 10% off (4 crystals), and static ones from 20 to 40 were 16% off (20, mostly measured at room temperature)."}, "notes": ["The indices and the reflectance, at normal incidence, hold well below the gap and above the vibrations, and the polarisability is by Clausius and Mossotti's relation. A single permittivity is a mean over directions, and the single index and the reflectance follow from the mean electronic permittivity. The principal indices are listed lowest first, and the birefringence is their spread.", "Tensors have x along a and y in the plane of a and b, and a Born tensor is that of the atom at its site's listed position, with a row for each direction of the field. An element's sites are numbered in the structure's order.", "The listed frequencies are harmonic, at Γ and transverse, with each degenerate set given once. Stability away from Γ wasn't calculated.", "The static permittivity is for a cell that keeps its shape, so it leaves out any part from a piezoelectric strain.", "The values leave out spin–orbit coupling.", "The remaining notes are on the crystal's structure and ground state.", "In a wide-gap oxide of Ti, V, Nb, Ta, Mo or W, the gap in r²SCAN is typically 0 to 15% below the measured edge of absorption, by our tests."], "caution": "Some of these results are doubtful; see the notes after them.", "structure": {"cell": {"a": 5.716, "c": 27.984}, "sites": [["Ba", "3a", 0, 0, 0], ["Ba", "3a", 0, 0, 0.2499], ["Ba", "3a", 0, 0, 0.4997], ["Sr", "3a", 0, 0, 0.7498], ["Zn", "3a", 0, 0, 0.1246], ["Zn", "3a", 0, 0, 0.6251], ["W", "3a", 0, 0, 0.3756], ["W", "3a", 0, 0, 0.8739], ["O", "9b", 0.1576, 0.8424, 0.8339], ["O", "9b", 0.1599, 0.8401, 0.3362], ["O", "9b", 0.1745, 0.8255, 0.0816], ["O", "9b", 0.1748, 0.8252, 0.5806]], "relaxed_in": "r²SCAN", "starting_structure": "a calculated one from the Materials Project"}, "values": {"static_permittivity": 35.5, "electronic_permittivity": 4.52, "ionic_permittivity": 30.9, "refractive_index": 2.13, "principal_refractive_indices": [2.125, 2.126, 2.126], "birefringence": 0.001, "reflectance_below_the_gap": 0.13, "electronic_polarisability_Å3_per_formula_unit": 34.0, "static_permittivity_tensor": [[36.1, 0, 0], [0, 36.1, 0], [0, 0, 34.1]], "electronic_permittivity_tensor": [[4.52, 0, 0], [0, 4.52, 0], [0, 0, 4.52]], "born_charges_e": [{"site": "Ba1", "mean": 2.8, "tensor": [[2.8, 0, 0], [0, 2.8, 0], [0, 0, 2.78]]}, {"site": "Ba2", "mean": 2.79, "tensor": [[2.82, 0, 0], [0, 2.82, 0], [0, 0, 2.74]]}, {"site": "Ba3", "mean": 2.8, "tensor": [[2.79, 0, 0], [0, 2.79, 0], [0, 0, 2.81]]}, {"site": "Sr", "mean": 2.61, "tensor": [[2.59, 0, 0], [0, 2.59, 0], [0, 0, 2.66]]}, {"site": "Zn1", "mean": 3.17}, {"site": "Zn2", "mean": 3.17, "tensor": [[3.17, 0, 0], [0, 3.17, 0], [0, 0, 3.16]]}, {"site": "W1", "mean": 7.13, "tensor": [[7.1, 0, 0], [0, 7.1, 0], [0, 0, 7.19]]}, {"site": "W2", "mean": 7.06, "tensor": [[7.09, 0, 0], [0, 7.09, 0], [0, 0, 7.0]]}, {"site": "O1", "mean": -2.62, "tensor": [[-3.0, 0.62, 0.97], [0.62, -2.28, -0.56], [0.92, -0.53, -2.58]]}, {"site": "O2", "mean": -2.63, "tensor": [[-3.01, 0.63, 0.91], [0.63, -2.28, -0.53], [0.96, -0.56, -2.61]]}, {"site": "O3", "mean": -2.61, "tensor": [[-3.0, 0.73, 0.89], [0.73, -2.15, -0.51], [0.92, -0.53, -2.69]]}, {"site": "O4", "mean": -2.64, "tensor": [[-3.01, 0.63, 0.92], [0.63, -2.29, -0.53], [0.88, -0.51, -2.62]]}], "infrared_active_frequencies_cm-1": [70, 76, 86, 90, 107, 110, 115, 129, 132, 138, 155, 159, 166, 169, 191, 200, 250, 279, 295, 295, 333, 411, 427, 432, 432, 462, 496, 549, 583, 587, 617, 747, 808, 828], "permittivity_that_each_adds": [0.28, 2.66, 1.01, 1.33, 0.43, 2.69, 1.11, 1.18, 1.11, 0.52, 3.58, 3.45, 4.62, 0.62, 0.0, 0.01, 0.0, 0.0, 3.32, 1.7, 0.08, 0.01, 0.0, 0.01, 0.0, 0.0, 0.0, 0.0, 0.7, 0.41, 0.12, 0.0, 0.0, 0.0], "other_optical_frequencies_cm-1": [32, 170, 226, 253], "highest_polar_longitudinal_frequency_cm-1": 828}, "ground_state": {"method": "r²SCAN", "program": "dft", "energy_above_hull_meV_per_atom": 6, "magnetic_order": "none"}, "notes_on_the_results": {"notes": ["The k-mesh may be coarse for the vibrations. It wasn't refined further, since a small error in their forces would change the static permittivity by under 4%.", "Of the 30.9 that the ions add to the mean permittivity, 4.62 comes from the vibration at 166 cm⁻¹ (kinetic energy 58% Zn and 31% O), 3.58 from that at 155 cm⁻¹ (68% Zn, 20% O and 12% Ba) and 3.45 from that at 159 cm⁻¹ (67% Zn, 18% O and 11% W). The lowest vibration that adds 0.1 or more is at 70 cm⁻¹ (34% Ba, 34% W, 19% O and 13% Sr), and adds 0.28. The polar vibrations' mean frequency, weighted by what each adds and taken over inverse squares, is 129 cm⁻¹.", "The lowest optical vibration's kinetic energy is 100% O, and the highest one's 100% O."]}, "run_times": {"this_property": ["r²SCAN DFPT Γ-point phonons, permittivity and Born charges with their ground state (20 atoms, 32 k-points, further k-points of its own for the field's response): 41 s on 16 vCPUs (AMD EPYC)."]}}